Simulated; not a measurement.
{"material": "amorphous Sn₇₂Ga₂₈ oxide", "family": "amorphous oxide semiconductors", "design": {"base": "Sn", "second": "Ga", "second_percent": 28, "third": null, "third_percent": 0, "fourth": null, "fourth_percent": 0}, "nominal_atomic_percent": {"Ga": 9.79, "O": 65.03, "Sn": 25.17}, "method": "One cell of this glass, which learned potentials quenched from the melt and DFT then relaxed. One cell's values scatter about the glass's. Springs kept the hot anions from pairing. So fast a quench leaves more disorder than a real glass has, and the composition may really crystallise or unmix. VASP then calculated the cells in r²SCAN+rVV10 at one k-point, without spin. A cell counts as relaxed if no force is over 0.15 eV/Å. A learned potential proposes how the ions follow a strain or a field, and directions in which it slides are pinned. That can leave one cell's modulus a fifth too high. The moduli are Voigt's averages, an upper bound. Neighbours are counted within 1.32 times the cation's usual distance to its three nearest anions, and their means are over the cations. The mean bond length averages each kind of bond's median. The formation energy is from the elements' crystals and molecules, whose runs had their own cutoff and k-meshes, with no correction. The electrons' responses are plain r²SCAN's. ε∞ is from our DFT code, by perturbation theory on a 3×3×3 mesh, with the cells as VASP had relaxed them. The ions' part of κ is VASP's, with Born charges from a finite field at one k-point. The spectrum is VASP's, of independent electrons on a 3×3×3 mesh, with the empty bands raised by HSE06's shift. Tauc's line is fitted where α is 30,000 to 200,000 per cm, and no gap is given where it ends well below the cells' lowest transitions. The index is at 633 nm, from our DFT code's ε∞, with that spectrum's dispersion.", "check_against_measurements": {"summary": "Against measurements on dense films and bulk glasses of oxides and oxynitrides, this method's mean error, and its root-mean-square error in a change, were: density 1% low and 5% (45 cases); Young's modulus 18% low and 21% (29 cases); index 1% high and 3% (34 cases); dielectric constant κ 3% low and 37% (76 cases); Tauc gap 13% low and 23% (31 cases, and 1 with no value). Over amorphous materials of all sorts, they were 1% high and 2% for 50 bond lengths, and 1% high and 13% for 53 coordination numbers. No formation energy or thermal conductivity was compared. Those cases had ε∞ from VASP's finite field at one k-point, so the index and κ with our DFT code's ε∞ haven't been compared with measurements.", "properties": {"density": {"bar": "met", "least_change_taken_as_resolved": "12%"}, "Young's modulus": {"bar": "missed, with an error in a change of 21% (23% among films), against a bar of 11% and 64% for predicting no change", "least_change_taken_as_resolved": "26%"}, "refractive index": {"bar": "missed, with an error in a change of 4.1% among films, against a bar of 3.5% and 19% for predicting no change", "least_change_taken_as_resolved": "7%"}, "dielectric constant κ": {"bar": "missed, with an error in a change of 37% (45% among films), against a bar of 15% and 90% for predicting no change", "least_change_taken_as_resolved": "57%"}, "mean bond length": {"bar": "missed, with an error in a change of 2.7% among films, against a bar of 2% and 22% for predicting no change", "least_change_taken_as_resolved": "4%"}, "mean coordination number": {"bar": "missed, with an error in a change of 13% (15% among films), against a bar of 10% and 69% for predicting no change", "least_change_taken_as_resolved": "17%"}}}, "atoms_in_the_cell": {"Ga": 10, "O": 67, "Sn": 26}, "density_g_per_cm3": 6.379, "mean_coordination": 5.611, "mean_bond_length_angstrom": 2.037, "formation_energy_ev_per_atom": -1.823, "static_dielectric_constant": 14.694, "refractive_index": 2.099, "electronic_dielectric_constant": 4.208, "hse06_gap_between_levels_at_gamma_ev": 2.392, "failures": ["It gave no elastic constants. They came out unstable, which this method's noise can cause."], "structure_from_the_learned_potential": {"cubic_cell_side_angstrom": 10.831, "positions_angstrom": {"Ga": [[10.611, 10.299, 9.646], [2.674, 3.281, 5.844], [1.956, 5.206, 0.959], [8.136, 9.975, 7.365], [0.573, 3.085, 3.192], [4.781, 10.27, 10.028], [1.515, 1.233, 7.606], [0.518, 5.59, 5.314], [0.879, 2.35, 0.086], [7.982, 0.499, 10.393]], "O": [[1.308, 4.375, 6.531], [9.154, 4.02, 1.915], [6.205, 10.094, 7.778], [5.374, 0.57, 5.213], [7.219, 4.873, 0.198], [3.51, 4.442, 1.936], [1.006, 3.606, 1.461], [0.269, 6.122, 0.82], [7.031, 4.621, 8.154], [9.947, 6.583, 6.011], [10.302, 3.443, 10.078], [8.078, 5.68, 3.626], [4.173, 4.303, 5.455], [5.227, 2.872, 0.323], [3.891, 4.074, 8.239], [5.376, 8.327, 5.384], [10.014, 9.797, 6.632], [2.862, 4.458, 10.37], [4.347, 0.989, 2.696], [0.905, 5.41, 8.92], [8.335, 7.169, 1.238], [7.346, 3.398, 5.476], [9.781, 10.324, 3.991], [7.968, 8.324, 3.838], [3.096, 1.864, 6.84], [9.839, 2.35, 4.168], [0.947, 8.542, 5.187], [1.188, 9.572, 1.962], [1.624, 2.522, 9.046], [3.607, 9.681, 6.947], [8.026, 2.159, 9.303], [8.027, 1.723, 1.042], [9.281, 4.305, 7.249], [6.188, 0.297, 10.82], [8.814, 10.305, 9.105], [6.475, 3.216, 2.645], [2.462, 6.938, 10.419], [5.796, 2.461, 7.372], [1.269, 0.324, 5.909], [6.636, 5.976, 6.008], [10.533, 7.591, 3.267], [4.373, 8.605, 9.38], [1.241, 10.511, 8.562], [8.079, 8.251, 6.515], [6.694, 7.25, 8.452], [3.12, 9.656, 3.59], [10.695, 4.832, 3.755], [2.195, 3.419, 4.093], [10.661, 1.998, 7.226], [3.78, 9.798, 0.765], [2.108, 6.368, 4.582], [2.879, 6.997, 2.139], [6.353, 8.53, 0.238], [0.935, 1.215, 2.702], [8.283, 0.894, 6.516], [5.191, 6.213, 0.217], [2.574, 1.524, 0.392], [9.09, 6.58, 9.236], [4.147, 0.872, 9.012], [5.348, 5.637, 3.279], [4.225, 6.464, 7.419], [5.577, 8.248, 2.791], [6.666, 10.657, 2.825], [10.775, 8.798, 10.571], [8.757, 10.071, 1.091], [10.637, 0.795, 0.175], [1.42, 7.657, 8.034]], "Sn": [[6.036, 1.432, 1.71], [7.226, 6.835, 10.342], [5.069, 9.933, 3.995], [1.582, 9.305, 6.907], [8.243, 6.247, 7.329], [2.663, 0.229, 1.998], [10.126, 0.793, 5.563], [9.65, 8.426, 5.066], [0.25, 7.104, 9.771], [2.885, 5.837, 8.764], [4.068, 7.826, 0.578], [5.488, 4.602, 1.412], [9.676, 6.02, 2.305], [7.368, 8.923, 1.946], [4.808, 0.708, 7.052], [8.204, 3.644, 3.76], [5.157, 8.3, 7.478], [3.658, 2.684, 9.831], [10.359, 10.695, 2.072], [6.51, 6.971, 4.28], [0.116, 3.771, 8.158], [3.438, 5.151, 3.758], [1.727, 8.134, 3.372], [5.419, 4.586, 6.989], [7.816, 2.748, 7.338], [8.511, 3.392, 0.059]]}}, "structure_relaxed_by_dft": {"cubic_cell_side_angstrom": 10.812, "positions_angstrom": {"Ga": [[10.599, 10.281, 9.634], [2.68, 3.273, 5.861], [1.961, 5.219, 0.964], [8.117, 9.951, 7.36], [0.574, 3.088, 3.193], [4.812, 10.23, 9.998], [1.51, 1.229, 7.597], [0.531, 5.598, 5.314], [0.877, 2.365, 0.086], [7.982, 0.486, 10.398]], "O": [[1.311, 4.376, 6.534], [9.129, 4.017, 1.915], [6.189, 10.072, 7.794], [5.389, 0.552, 5.212], [7.198, 4.87, 0.189], [3.511, 4.408, 1.942], [1.005, 3.619, 1.461], [0.258, 6.116, 0.813], [7.019, 4.611, 8.162], [9.925, 6.58, 5.995], [10.274, 3.458, 10.062], [8.069, 5.672, 3.634], [4.191, 4.275, 5.445], [5.229, 2.87, 0.318], [3.866, 4.045, 8.197], [5.358, 8.304, 5.363], [9.998, 9.774, 6.623], [2.892, 4.46, 10.36], [4.341, 0.983, 2.699], [0.905, 5.394, 8.913], [8.303, 7.148, 1.239], [7.323, 3.379, 5.475], [9.759, 10.315, 3.983], [7.95, 8.315, 3.827], [3.096, 1.832, 6.824], [9.815, 2.357, 4.167], [0.944, 8.52, 5.172], [1.181, 9.561, 1.95], [1.621, 2.524, 9.033], [3.6, 9.66, 6.925], [8.02, 2.146, 9.297], [8.029, 1.725, 1.072], [9.261, 4.305, 7.232], [6.182, 0.315, 0.002], [8.801, 10.278, 9.091], [6.452, 3.22, 2.654], [2.444, 6.932, 10.385], [5.789, 2.449, 7.373], [1.263, 0.329, 5.881], [6.628, 5.961, 5.999], [10.511, 7.589, 3.25], [4.35, 8.568, 9.354], [1.253, 10.487, 8.553], [8.053, 8.237, 6.501], [6.674, 7.231, 8.43], [3.114, 9.623, 3.577], [10.706, 4.846, 3.74], [2.194, 3.406, 4.103], [10.626, 1.994, 7.218], [3.775, 9.786, 0.756], [2.135, 6.367, 4.575], [2.843, 6.966, 2.108], [6.369, 8.552, 0.192], [0.934, 1.22, 2.699], [8.259, 0.885, 6.505], [5.183, 6.221, 0.222], [2.577, 1.533, 0.398], [9.074, 6.58, 9.214], [4.142, 0.859, 9.004], [5.336, 5.637, 3.274], [4.213, 6.44, 7.397], [5.556, 8.231, 2.757], [6.663, 10.64, 2.824], [10.741, 8.778, 10.566], [8.744, 10.055, 1.087], [10.612, 0.807, 0.17], [1.391, 7.641, 8.004]], "Sn": [[6.03, 1.437, 1.72], [7.216, 6.833, 10.315], [5.061, 9.914, 3.978], [1.578, 9.288, 6.888], [8.231, 6.237, 7.312], [2.658, 0.233, 1.988], [10.101, 0.797, 5.556], [9.629, 8.419, 5.048], [0.251, 7.094, 9.755], [2.876, 5.814, 8.742], [4.036, 7.816, 0.568], [5.475, 4.6, 1.404], [9.659, 6.012, 2.297], [7.349, 8.91, 1.929], [4.807, 0.698, 7.045], [8.178, 3.642, 3.76], [5.141, 8.276, 7.455], [3.661, 2.672, 9.811], [10.34, 10.688, 2.069], [6.504, 6.959, 4.271], [0.108, 3.767, 8.147], [3.442, 5.113, 3.764], [1.717, 8.117, 3.356], [5.421, 4.573, 6.983], [7.805, 2.735, 7.336], [8.488, 3.386, 0.062]]}}, "run_times": ["r²SCAN response to a field in our DFT code, 4 runs (100 to 103 atoms): 27 to 31 s each on one H100."]}